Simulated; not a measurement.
{"formula": "Ra2La2Mn4O11", "space_group": "Cmmm", "property": "refractive index and optical absorption", "method": {"name": "r²SCAN+U by independent particles, moved to HSE06's gap, without excitons, local fields, phonons or spin–orbit coupling", "program": "dft", "known_error": "We have no test on magnets, and in our tests on 54 other crystals with direct gaps over 1.2 eV, it missed the refractive index measured below the gap by 3% on average."}, "notes": ["HSE06 can hold up moments and open a false gap in a compound that is really a metal, as many with one d electron or a mixed valence are.", "The onsets share the error of HSE06's gap. In our tests on 44 magnetic insulators of 3d metals, HSE06 missed the measured gap, mostly an edge of absorption, by 0.7 eV on average, and was usually too wide.", "The remaining notes are on the crystal's structure and ground state.", "Nearly all the compounds of Ra from which the hull is built are copies of like elements' compounds, so a missing competing phase is likelier than usual.", "In our tests on oxides, the gap in r²SCAN with a U missed measured ones by 0.5 eV on average, and was about as often too wide as too narrow.", "r²SCAN+U can choose the wrong magnetic order, or give one to a crystal that really has none."], "caution": "Some of these results are doubtful; see the notes after them.", "values": {"refractive_index_at_long_wavelengths": 2.32, "electronic_permittivity": 5.4, "refractive_index_at_589_nm": 2.55, "refractive_index_at_589_nm_by_polarisation": {"along a": 2.58, "along b": 2.44, "along c": 2.62}, "birefringence_at_long_wavelengths": 0.102, "birefringence_at_589_nm": 0.18, "abbe_number": null, "onset_of_direct_absorption_at_1_per_μm_eV": 2.47, "onset_above_band_gap_eV": 0.84, "onset_of_direct_absorption_at_10_per_μm_eV": 2.87, "direct_absorption_at_589_nm_per_μm": 0, "efficiency_of_an_ideal_solar_cell_0.5_μm_thick_by_direct_absorption_percent": 7.8}, "structure": {"cell": {"a": 8.299, "b": 15.607, "c": 3.893}, "sites": [["Ra", "4e", 0.25, 0.25, 0], ["La", "4g", 0.2672, 0, 0], ["Mn", "4j", 0, 0.1185, 0.5], ["Mn", "4j", 0, 0.3761, 0.5], ["O", "2c", 0.5, 0, 0.5], ["O", "4i", 0, 0.0944, 0], ["O", "4i", 0, 0.3848, 0], ["O", "4j", 0, 0.2544, 0.5], ["O", "8q", 0.2285, 0.1047, 0.5]], "relaxed_in": "r²SCAN+U (U = 1.7 eV on Mn)", "starting_structure": "a guess, made by putting other elements into another crystal's structure, with its cell estimated from like compounds, by learned potentials and a fit to DFT's volumes"}, "ground_state": {"method": "r²SCAN+U", "program": "dft", "energy_above_hull_meV_per_atom": 0, "magnetic_order": "antiferromagnetic"}, "notes_on_the_results": {"notes": ["Every transition is moved up by 1.25 eV, which makes the least direct gap 2.47 eV, as in HSE06. The band gap in HSE06 is 1.64 eV, and without phonons nothing is absorbed between the two.", "The transition across r²SCAN+U's least direct gap is weak: its Kane energy 2|p|²/m is 0.09 eV, as a mean over polarisations (0.00 along a, 0.00 along b and 0.26 along c). The first transition at that point whose mean Kane energy is 1 eV or more lies 0.98 eV higher.", "The polarisations' onsets lie close together: their spread, from where one reaches 1 per μm to where all do, is 0.06 eV.", "Up to 9 eV, the mean ε₂, smoothed by 0.1 eV, has peaks of 4.8 at 3.5 eV and 4.1 at 6.3 eV.", "The mean index rises by 0.3149 from 656 to 486 nm, for an Abbe number of 4.9, which doesn't count, since the crystal absorbs at or near those wavelengths.", "Sunlight (AM1.5G) offers 24.5 mA/cm² above the band gap of 1.64 eV, of which a film 500 nm thick on a mirror, with no reflection at its front, absorbs 6.5 by direct transitions. With only the radiative loss of a perfect absorber with that gap, a film's efficiency would be 7.8%. With so indirect a gap a real film also absorbs with a phonon's help, as silicon does, and could be far more efficient. That is as uncertain as the absorption near the edge.", "The shift exceeds the gap that it corrects, so the strength of the absorption near the edge is uncertain. Where that absorption is strong, the index is uncertain too, even at long wavelengths. In a magnet one shift for all transitions is crude, and those within an ion's own shell, which colour many such crystals, are missing. r²SCAN+U misplaces the f levels of La, so the transitions from or to them are unreliable."]}, "run_times": {"this_property": ["HSE06 single point with band energies (38 atoms, 10 k-points, bands at 3 k-points, spin-polarised): 74 s on 32 vCPUs (Intel Xeon).", "r²SCAN+U single point with independent-particle optics, 2 runs (38 atoms, 96 k-points, spin-polarised): 2.0 min (1 k-point for the optics, 156 empty bands) and 2.5 h (218 empty bands, k·p interpolation between the k-points) on 16 vCPUs (Intel Xeon).", "Together these used 41 vCPU-hours."]}}